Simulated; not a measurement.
{"formula": "Sr3Sc2In9", "space_group": "Immm", "property": "Bader charges", "method": {"name": "r²SCAN, with Bader's analysis of the density", "program": "our DFT code", "known_error": "In our tests on over 100 crystals, our DFT code's and VASP's mean charges of an element differed by 0.01 e in the median, and by about 0.3 e at most, in perchlorates, where our DFT code's match a calculation with all the electrons."}, "notes": ["Sites are numbered by element in the order of the structure's list, and are given only where an element's atoms differ by 0.05 e or more.", "A Bader charge is not an oxidation state: in a salt it's usually smaller, and in an alloy it also counts how the atoms share the space.", "Our own script averages the atoms' charges, and gives any maximum of the density on a bond between two like atoms of a non-metal or metalloid to those atoms.", "Electrons between the atoms, as in an electride, count as an atom's unless the density has a maximum there."], "structure": {"cell": {"a": 4.792, "b": 11.042, "c": 14.622}, "sites": [["Sr", "2a", 0, 0, 0], ["Sr", "4i", 0, 0, 0.2978], ["Sc", "4h", 0, 0.1825, 0.5], ["In", "2d", 0.5, 0, 0.5], ["In", "8l", 0, 0.284, 0.1357], ["In", "8l", 0, 0.3632, 0.3398]], "relaxed_in": "r²SCAN", "starting_structure": "a calculated one from the Alexandria database"}, "values": {"mean_charges_e": {"Sr": 1.33, "Sc": 1.34, "In": -0.74}, "charges_of_unlike_sites_e": {"In1": -1.1, "In2": -0.69, "In3": -0.71}, "mean_basin_volumes_Å3": {"Sr": 21.3, "Sc": 14.7, "In": 32.6}}, "ground_state": {"method": "r²SCAN", "program": "our DFT code", "energy_above_hull_meV_per_atom": 71, "magnetic_order": "none"}, "run_times": {"this_property": ["Our DFT code, r²SCAN single point with Bader charges (14 atoms, 288 k-points): 20 s on 16 vCPUs (AMD EPYC)."]}}